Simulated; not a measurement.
{"formula": "V2RuRh", "space_group": "Amm2", "property": "magnetocrystalline anisotropy and orbital moments", "method": {"name": "r²SCAN with spin–orbit coupling, in the projected form, by second variation, summed by tetrahedra", "program": "dft", "known_error": "On 20 ferromagnetic metals in our tests, given their measured structures and orders, it had the measured easy direction for 16 and the anisotropy constant within a factor of two for 10, but another order can reverse its sign. r²SCAN has no unique form for spins that can tilt. On 60 random magnets with small cells, in the DFT code but with smearing, older PAW data and coarser k-meshes, the spin–orbit part in its multicollinear form, which we trust less, differed from the projected form's by a median of 21%, and had the other sign for 6. In the projected form, second variation came within 10% of self-consistent runs for 56 of the 58 of those that had both."}, "notes": ["The anisotropy is for 0 K, and includes the dipolar energy. We haven't tested the orbital moments against measurements.", "The remaining notes are on the crystal's structure and ground state.", "r²SCAN can give a metal moments that are too large, or that the real one lacks, and can choose the wrong order."], "structure": {"cell": {"a": 4.078, "b": 6.711, "c": 7.872}, "sites": [["V", "2a", 0, 0, 0], ["V", "2a", 0, 0, 0.4404], ["V", "2b", 0.5, 0, 0.1951], ["V", "2b", 0.5, 0, 0.758], ["Ru", "4d", 0, 0.2228, 0.7236], ["Rh", "4e", 0.5, 0.2176, 0.4756]], "relaxed_in": "r²SCAN", "starting_structure": "a calculated one from the Open Quantum Materials Database"}, "values": {"anisotropy_constant_MJ_per_m3": 0.1, "anisotropy_energy_meV_per_magnetic_atom": 0.035, "easy_axis": "c", "hard_axis": "b", "direction_is_clear_of_the_k_point_error": true, "orbital_moments_μB": {"spins along c": {"V1": -0.006, "V3": -0.004, "V4": 0.001, "Ru": 0.0}, "spins along a": {"V1": -0.008, "V3": -0.005, "V4": -0.003, "Ru": 0.003}}}, "ground_state": {"method": "r²SCAN", "program": "dft", "energy_above_hull_meV_per_atom": 22, "magnetic_order": "ferrimagnetic"}, "notes_on_the_results": {"notes": ["In the calculated order, spins are opposed in all of the V1–V3 pairs at 2.55 Å. An element's sites are numbered as they come in the structure. The real crystal's pattern can be another.", "Spin–orbit coupling is added to the collinear state by second variation. In r²SCAN the spin moments within atomic spheres are V1 0.82, V2 −0.17, V3 −0.58, V4 0.30 μB. The magnetic atoms are taken to be those of V1 and V3.", "The easiest direction is c. Spins along a cost 0.0350 meV per magnetic atom more, and along b, the hardest, 0.0544. The barrier between the first two is K = 0.104 MJ/m³, to within about 0.029 from the k-points and how they are summed.", "In meV per magnetic atom, the energy along a less that along c is made of +0.0358 from spin–orbit coupling in second variation with smearing, +0.0000 from removing the smearing and −0.0007 from the dipolar fields between the atoms (without a sample's shape). Half the change in each element's spin–orbit energy is V +0.0007, Ru +0.0213, Rh +0.0137. That splits what two elements cause together equally between them, and would add up to the first part if second order were exact.", "Orbital moments are means over a site's atoms, projected on orthogonalised (Löwdin) atomic orbitals, in second variation, and positive where parallel to the atom's spin.", "The dipolar part is summed over the spin density of the run without spin–orbit coupling. It leaves out each atom's field on itself, taking an atom to be all the points that lie nearest to it.", "In its projected form, r²SCAN sees the spin density only along the direction that is being tested, so a tilt of the spins away from that direction has no exchange field.", "The finest k-mesh has 11,907 points. The directions' energies are summed on it by tetrahedra, which have no smearing but converge more slowly with the k-mesh. The density, the spin and orbital moments and the elements' shares have a Gaussian smearing of 0.1 eV. The PAW data and the cutoff, of 495 eV, are the defaults of the DFT code."]}, "run_times": {"this_property": ["r²SCAN single point (8 atoms, 441 k-points, spin-polarised): 41 s on 4 vCPUs (Intel Xeon).", "NumPy and SciPy, dipolar sum over the spin density: 4 s on 4 vCPUs (Intel Xeon).", "r²SCAN single point with force-theorem magnetic anisotropy, continued from the converged state, 2 runs (8 atoms, 441 k-points, spin-polarised): 6.8 min (3,528-point k-mesh for the non-self-consistent bands) and 15 min (11,907-point k-mesh for the non-self-consistent bands) on 4 vCPUs (Intel Xeon).", "Together these used 91 vCPU-minutes."]}}